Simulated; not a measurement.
{"formula": "ZnInAsTe", "space_group": "R3m", "property": "point defect", "of": {"defect": "Mg on In's site"}, "method": {"name": "r²SCAN+rVV10 supercell at one k-point, searched from several starting structures in PBEsol, corrected for its size, and set against HSE06's band edges", "program": "VASP 6.6.1, with our DFT code for the band edges and the permittivity, and pydefect 0.10.1 for the correction", "known_error": "Twenty-four acceptors' levels were 0.26 eV from measured ones on average, and mostly too deep; formation energies were 0.5 eV off for Schottky and Frenkel pairs, nearly all in halides, and a like calculation of neutral oxygen vacancies was 0.8 eV off."}, "notes": ["Charges from +1 to −1 were calculated, in a supercell of 48 atoms whose images lie 11.4 Å apart. There, at one mean-value k-point, away from Γ, VASP relaxed eight defect structures with PBEsol, and then, with r²SCAN+rVV10, the best at each charge that the defect held. A relaxation stops, often at its first step in the second functional, once it is predicted to gain under 4 meV more in the first or 8 meV in the second, and that gain is counted. One that runs out of steps may have up to 50 meV left. The size correction (after Kumagai and Oba) uses a static permittivity of 12.9.", "Only the nearest neighbours are listed, so longer bonds may be left out.", "The remaining notes are on the crystal's structure and ground state.", "Without spin–orbit coupling, a narrow gap in r²SCAN+rVV10 of a compound of Sb, Te, Hg or Tl can be too wide as well as too narrow.", "With spin–orbit coupling a gap in r²SCAN+rVV10 is usually too narrow, so it needn't be nearer the real one than the gap without."], "values": {"host_band_gap_eV": 1.01, "stable_charges": [0, -1], "transition_levels": [{"charges": "0/-1", "above_valence_band_eV": 0.04, "below_conduction_band_eV": 0.98, "kind": "shallow acceptor"}], "formation_energy_with_fermi_level_at_valence_band_top_eV": {"0": 0.99, "-1": 1.03}, "formation_energy_with_fermi_level_in_mid_gap_eV": 0.52, "growth_for_these_energies": {"favours_the_defect": "most", "chemical_potentials_from_elements_at_0_K_eV": {"Mg": -1.26, "In": -0.56}, "in_equilibrium_with": ["the phases into which the crystal would decompose, in its place", "solid InAs from the Materials Project", "solid ZnTe from the Materials Project", "solid ZnAs₂ from the Materials Project", "solid MgTe from the Materials Project", "solid MgZn₂As₂ (structure by analogy)"]}}, "structure": {"cell": {"a": 4.303, "c": 21.095}, "sites": [["Zn", "3a", 0, 0, 0], ["In", "3a", 0, 0, 0.4875], ["As", "3a", 0, 0, 0.1149], ["Te", "3a", 0, 0, 0.6227]], "relaxed_in": "r²SCAN+rVV10", "starting_structure": "a calculated one, made by putting other elements into a structure from the Materials Project or the Crystallography Open Database and relaxing it with the learned potential PET-OMat"}, "ground_state": {"method": "r²SCAN+rVV10", "program": "our DFT code", "energy_above_hull_meV_per_atom": 10, "magnetic_order": "none"}, "notes_on_the_results": {"notes": ["Aligned by the mean electrostatic potential, HSE06's valence-band top lies 0.20 eV below r²SCAN+rVV10's, and its conduction-band bottom 0.16 eV above r²SCAN+rVV10's, whose gap is 0.66 eV with the supercell's settings. These values leave out spin–orbit coupling, which narrows the ground state's gap by 0.19 eV. Unless it is said below, a deep level stays put while those edges move, so its depth changes by that edge's shift.", "The level (0/−1) is shallow: no deeper state of its hole was found by a search that began in PBEsol, and a hydrogen-like model with a calculated band mass of 0.43 free-electron masses binds it by roughly 0.035 eV.", "At a charge of −1, it has 3 As at 2.56 Å and 1 Te at 2.77 Å, where In had 3 As at 2.62 Å and 1 Te at 2.85 Å.", "These energies put the crystal 10 meV per atom above its competing phases of other formulas, which is within the functional's error, so it is taken as level with them, which narrows the chemical potentials' range or fixes them."]}, "run_times": {"this_property": ["Our DFT code, r²SCAN single point, 2 runs (4 atoms): 5 s (108 k-points) and 6 s (392 k-points) on 4 vCPUs.", "Our DFT code, r²SCAN single point with band energies, 5 runs (4 atoms, 196 k-points): from 7 s (bands at 4 k-points) to 19 s (bands at 150 k-points) on 4 vCPUs, summing to 52 s.", "Our DFT code, HSE06 single point with band energies (4 atoms, 196 k-points, bands at 2 k-points): 53 s on 16 vCPUs (AMD EPYC).", "Our DFT code, r²SCAN DFPT Γ-point phonons, permittivity and Born charges with their ground state (4 atoms, 392 k-points, further k-points of its own for the field's response): 73 s on 16 vCPUs (AMD EPYC).", "pydefect, finite-size charge corrections, 7 runs: 2 to 3 s each on 4 vCPUs (AMD EPYC), summing to 16 s.", "Its runs, timed or not, include those on the perfect crystal, and any on an element, but not those behind its hull of competing phases."]}}